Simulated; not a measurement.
{"formula": "Mg3(PO4)2", "space_group": "P2_1/c", "property": "relaxed structure and ground state", "method": {"name": "MS2", "program": "VASP 6.6.1", "in_general": "The crystal is relaxed with density functional theory in VASP, a plane-wave PAW code, using MS2, a meta-GGA functional, with spin. DFT starts from a learned potential's guess (PET-MAD or PET-OMat) where that lies near the starting structure, and from the starting structure too where the guess goes far. A few collinear magnetic orders are tried wherever a moment survives, and the relaxation keeps the starting symmetry unless such an order lowers it. All this is at 0 K, for perfectly ordered crystals, without zero-point energy, spin–orbit coupling, a Hubbard U or long-range dispersion forces. VASP gives the energies, forces and stresses, and our own optimiser moves the atoms and the cell, with the stress corrected for the finite cutoff. In our tests, runs on one structure settled in states up to 0.17 eV per atom apart, and volumes were up to 8% too small."}, "structure": {"cell": {"a": 5.073, "b": 8.214, "c": 8.837, "beta": 120.85}, "sites": [["Mg", "2a", 0, 0, 0], ["Mg", "4e", 0.0127, 0.1441, 0.608], ["P", "4e", 0.335, 0.6948, 0.3002], ["O", "4e", 0.1815, 0.6359, 0.7387], ["O", "4e", 0.1909, 0.5748, 0.1443], ["O", "4e", 0.2584, 0.6452, 0.4411], ["O", "4e", 0.3179, 0.198, 0.1239]], "relaxed_in": "MS2", "starting_structure": "a measured one from the Crystallography Open Database", "before_relaxation": {"space_group": "P2_1/c", "cell": {"a": 5.071, "b": 8.282, "c": 8.832, "beta": 120.93}, "sites": [["Mg", "2a", 0, 0, 0], ["Mg", "4e", 0.0175, 0.1432, 0.6095], ["P", "4e", 0.3359, 0.6946, 0.3004], ["O", "4e", 0.1878, 0.6371, 0.7408], ["O", "4e", 0.1914, 0.5759, 0.1455], ["O", "4e", 0.2599, 0.6446, 0.4411], ["O", "4e", 0.3226, 0.1995, 0.1262]]}}, "values": {"volume_Å3_per_atom": 12.16, "density_g_per_cm3": 2.76, "formation_energy_eV_per_atom": -2.713, "band_gap_eV": 5.67, "least_direct_gap_eV": 5.7, "magnetic_order": "none"}, "measured": ["Measured at 296 K: a = 5.071 Å, b = 8.282 Å, c = 8.832 Å and β = 120.93° (Hong et al., Acta Crystallographica C, 2010; COD 2017953). The relaxed volume is 0.6% smaller. In the measured cell, the relaxed fractional coordinates put every atom within 0.03 Å of its measured place."], "notes_on_the_results": {"notes": ["Relaxed Mg₃(PO₄)₂: space group P2_1/c, 26 atoms in the primitive cell, 12.16 Å³ per atom, 2.76 g/cm³", "Neighbours: Mg1 has 6 O (2 at 2.03, 2 at 2.13 and 2 at 2.15 Å) [MgO₆ octahedron, angles 81 to 99°]. Mg2 has 5 O at 1.96 to 2.11 Å. P has 4 O (1 at 1.53, 2 at 1.54 and 1 at 1.55 Å). O1, O2, O3 and O4 have 1 P at 1.53 to 1.55 Å and 2 Mg at 1.96 to 2.15 Å. The shortest Mg–Mg distance is 3.00 Å.", "Formation energy: −2.713 eV per atom, from hcp Mg (space group P6_3/mmc), black P (space group Cmce; measured enthalpies usually start from red P or else from white P, which lies higher) and O₂ molecules.", "Magnetism: no moments survive from a start with parallel spins.", "Band gap (MS2): 5.67 eV, indirect, from a point near k = (0, 0, 0.33) to Γ. At their nearest, the two edges' k-points lie 0.28 Å⁻¹ apart. The least direct gap is 5.70 eV, at Γ. Here k is in the reciprocal axes of the conventional cell."]}, "run_times": {"this_calculation": ["VASP, MS2 single point (26 atoms, 16 k-points, spin-polarised, light settings): 9.6 min on 4 vCPUs (AMD EPYC).", "VASP, MS2 single point (26 atoms, 72 k-points): 4.0 min on 16 vCPUs (AMD EPYC).", "The learned potential PET-OMat, finite-difference Hessian to precondition DFT's relaxation (26 atoms): 24 s on 4 vCPUs (AMD EPYC).", "VASP, MS2 relaxation (26 atoms, 16 k-points, 3 steps): 4.1 min on 16 vCPUs (Intel Xeon).", "VASP, MS2 single point with band energies (26 atoms, 36 k-points, bands at 107 k-points): 14 min on 16 vCPUs (AMD EPYC).", "Together these used 6.7 vCPU-hours."]}}